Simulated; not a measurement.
{"formula": "PdCr3S6", "space_group": "R-3", "property": "band gap", "method": {"name": "HSE06, without phonons or spin–orbit coupling", "program": "dft", "known_error": "In our tests HSE06 and r²SCAN disagreed on which magnets are half-metals, as on Co₂MnSi and Co₂FeSi, and we have no test of one spin's gap against measurement."}, "notes": ["HSE06 exaggerates a metal's splitting of the spins, and can make a half-metal of one that really has no such gap, or no moments.", "The calculation keeps the crystal's symmetry, so it could miss a gap that needs orbitals or charges to order, or atoms to pair.", "Spin–orbit coupling, which is left out, can open a gap in a partly filled 4d or 5d shell.", "The remaining notes are on the crystal's structure and ground state.", "Without a U, r²SCAN can turn an insulating sulfide or selenide with moments into a metal, as r²SCAN did GaV₄S₈ in our tests, though most such metals had no gap in HSE06 either.", "r²SCAN can give a metal moments that are too large, or that the real one lacks, and can choose the wrong order."], "caution": "The crystal's structure or ground state is in some doubt; see the notes after the results.", "values": {"band_gap_eV": 0.0}, "structure": {"cell": {"a": 5.947, "c": 17.275}, "sites": [["Pd", "3a", 0, 0, 0], ["Cr", "3b", 0, 0, 0.5], ["Cr", "6c", 0, 0, 0.1763], ["S", "18f", 0.0091, 0.3498, 0.7562]], "relaxed_in": "r²SCAN", "starting_structure": "a calculated one from the Alexandria database"}, "ground_state": {"method": "r²SCAN", "program": "dft", "energy_above_hull_meV_per_atom": 73, "band_gap_eV": 0.0, "magnetic_order": "ferrimagnetic", "kind_of_order_is_decided_in_this_method": false}, "notes_on_the_results": {"notes": ["It is a half-metal in HSE06: the majority spin has a gap of 0.64 eV, with the Fermi level about 0.3 eV above the gap's lower edge.", "In r²SCAN it isn't a half-metal.", "The remaining notes are on the crystal's structure and ground state.", "The magnetic order is undecided, since the lowest states are too close to rank with confidence."]}, "run_times": {"this_property": ["HSE06 single point with band energies, 2 runs (10 atoms, 98 k-points, bands at 8 k-points, spin-polarised): 49 to 62 s each on 16 vCPUs (AMD EPYC).", "PBEsol+U single point, 6 runs (10 atoms, 16 k-points, spin-polarised): 6 to 10 s each on 4 vCPUs (AMD EPYC), summing to 52 s.", "PBEsol+U search for the lowest filling of the orbitals (10 atoms, 16 k-points, spin-polarised, light settings): 13 s on 4 vCPUs (AMD EPYC).", "Together these used 34 vCPU-minutes."]}}